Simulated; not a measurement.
{"formula": "Tl2AgNbSe4", "space_group": "Fddd", "property": "relaxed structure and formation energy", "method": {"name": "r²SCAN+rVV10", "program": "our DFT code"}, "notes": ["The values with spin–orbit coupling rest on a further run, with no atom moved. All the others leave it out. In our tests on six compounds, our DFT code and VASP differed by 0.01 eV per atom on average in the coupling's effect on the formation energy.", "The hull is built from a list of measured and predicted phases of these elements, in the same method. Most of those were relaxed by a learned potential and then loosely by DFT, which in a few left the potential's cell as it was.", "In our tests the cohesive energies of 22 transition metals missed by 0.4 eV per atom on average, and a compound carries its elements' errors in proportion.", "Without spin–orbit coupling, which lowers free atoms of Tl, Pb, Bi and Po, the cohesive energy is too high.", "Our list of phases has no other structure of this formula, so none was compared.", "r²SCAN+rVV10 puts Cu's and Ag's filled d levels too high, so such a compound's gap is typically 0.6 to 1.1 eV too narrow, and can close."], "values": {"formation_energy_eV_per_atom": -0.6, "energy_above_hull_meV_per_atom": 4, "cohesive_energy_eV_per_atom": 3.78, "band_gap_eV": 1.68, "gap_is_direct": false, "least_direct_gap_eV": 1.73, "density_g_per_cm3": 6.62, "volume_Å3_per_atom": 29.0, "magnetic_order": "none", "formation_energy_with_spin_orbit_eV_per_atom": -0.561, "band_gap_with_spin_orbit_eV": 1.63, "least_direct_gap_with_spin_orbit_eV": 1.68, "dimensions_of_bonding": 3, "is_polar": false, "nearest_neighbours_Å": {"Nb–Se": 2.41, "Ag–Se": 2.65, "Tl–Se": 3.3}, "neighbours": {"Tl": "8 Se at 3.30 to 3.76 Å", "Ag": "4 Se at 2.65 Å and 2 Nb at 3.03 Å [AgSe₄ tetrahedron, angles 99 to 115°]", "Nb": "4 Se at 2.41 Å and 2 Ag at 3.03 Å [NbSe₄ tetrahedron, angles 107 to 114°]", "Se": "1 Nb at 2.41 Å, 1 Ag at 2.65 Å (Nb–Se–Ag 73°) and 4 Tl at 3.30 to 3.76 Å"}, "lowest_mixture_of_other_formulas": [{"formula": "Tl3NbSe4", "space_group": "I-43m", "share_of_atoms": 0.667, "formation_energy_eV_per_atom": -0.677, "structure_is_from": "the Materials Project"}, {"formula": "Ag2Se", "space_group": "P2_12_12_1", "share_of_atoms": 0.188, "formation_energy_eV_per_atom": -0.125, "structure_is_from": "the Materials Project"}, {"formula": "NbSe3", "space_group": "P2_1/m", "share_of_atoms": 0.083, "formation_energy_eV_per_atom": -0.801, "structure_is_from": "the Materials Project"}, {"formula": "NbSe2", "space_group": "P6_3/mmc", "share_of_atoms": 0.062, "formation_energy_eV_per_atom": -1.009, "structure_is_from": "the Materials Project"}], "energy_above_that_mixture_meV_per_atom": 4}, "structure": {"origin_choice": 2, "cell": {"a": 6.062, "b": 13.375, "c": 22.89}, "sites": [["Tl", "16g", 0.125, 0.125, 0.4462], ["Ag", "8a", 0.125, 0.125, 0.125], ["Nb", "8b", 0.125, 0.125, 0.625], ["Se", "32h", 0.092, 0.2678, 0.9374]], "relaxed_in": "r²SCAN+rVV10", "before_relaxation": {"source": "a calculated one, made by putting other elements into a structure from the Materials Project or the Crystallography Open Database and relaxing it with the learned potential PET-OMat", "space_group": "Fddd", "origin_choice": 2, "cell": {"a": 6.109, "b": 13.965, "c": 23.639}, "sites": [["Tl", "16g", 0.125, 0.125, 0.4534], ["Ag", "8a", 0.125, 0.125, 0.125], ["Nb", "8b", 0.125, 0.125, 0.625], ["Se", "32h", 0.0909, 0.2709, 0.9362]]}}, "notes_on_the_results": {"notes": ["DFT reaches this structure both by itself and after a learned potential has taken the relaxation's first steps. No distortion of lower symmetry was looked for, except any that an order of spins or orbitals brings, so the crystal may be unstable against one.", "Through its 8 Se, Tl shares faces with 2 Tl, edges with 6 Tl, 2 Ag and 3 Nb, and corners with 4 Tl, 4 Ag and 2 Nb. Through its 4 Se, Ag shares edges with 4 Tl and 2 Nb, and corners with 8 Tl. Through its 4 Se, Nb shares edges with 6 Tl and 2 Ag, and corners with 4 Tl.", "The formation energy is relative to hcp Tl, fcc Ag, bcc Nb and trigonal Se.", "The relaxed crystal is itself among the listed phases, one from OQMD.", "No moments survive from a start with parallel spins.", "The band gap is indirect, from a point near k = (0.32, 0, 0) to a point near k = (0.2, 0, 0). At their nearest, the two edges' k-points lie 0.13 Å⁻¹ apart. The least direct gap lies at a point near k = (0.26, 0, 0). Here k is in the reciprocal axes of the conventional cell."], "on_the_method": {"known_error": "On compounds with a large volume per atom in our tests, it missed measured formation enthalpies by 0.06 eV per atom and volumes by 1.7% on average. Its competing phases and elements may have used any of our builds. Put on one zero, their energies agreed within 0.13 meV per atom in nine of ten, but about one magnetic run in fifty ended in another state."}}, "run_times": {"relaxation_and_ground_state": ["The learned potential PET-MAD, first guess at the structure, which DFT may not use (16 atoms): 13 s on 4 vCPUs (Intel Xeon).", "Our DFT code, r²SCAN+rVV10 single point, 3 runs (16 atoms, 20 k-points): from 24 s to 29 s (spin-polarised) on 4 vCPUs (Intel Xeon), summing to 81 s.", "Our DFT code, r²SCAN+rVV10 relaxation, 4 runs (16 atoms): from 7 s (20 k-points, 5 steps) to 18 s (20 k-points, 7 steps) on 16 vCPUs, summing to 47 s.", "Our DFT code, r²SCAN+rVV10 single point with band energies, 2 runs (16 atoms, 20 k-points): 15 s (bands at 29 k-points) and 16 s (bands at 47 k-points) on 16 vCPUs (Intel Xeon).", "Our DFT code, r²SCAN+rVV10 single point with band energies (16 atoms, 20 k-points, bands at 15 k-points): 27 s on 4 vCPUs (Intel Xeon).", "Our DFT code, r²SCAN+rVV10+SOC single point with band energies (16 atoms, 20 k-points, bands at 12 k-points): 25 s on 16 vCPUs (Intel Xeon).", "Together these used 36 vCPU-minutes."]}}